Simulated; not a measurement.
{"material": "amorphous Hf₅₇Ta₂₉Zr₁₄ oxide", "nominal_atomic_percent": {"Hf": 18.12, "O": 68.2, "Ta": 9.22, "Zr": 4.45}, "how_its_cells_were_made": "The learned potential PET-MAD-S 1.6 cooled 6 melts of about 100 atoms (starting temperature 4300 to 4500 K) at 95 to 98 K/ps, with its pressure corrected to DFT's, to 45% of their starting temperature, and then to 300 K in a few ps. VASP, in r²SCAN+rVV10 without spin, then relaxed each glass's atoms and volume at 0 K. Springs kept the hot anions from pairing. So fast a quench leaves more disorder than a real glass has, and the composition may really crystallise or unmix.", "cell": "Number 4 of 6. One cell's values scatter about the glass's.", "atoms_in_the_cell": {"Hf": 18, "O": 66, "Ta": 8, "Zr": 5}, "structure": {"method": "A learned potential's quench, last relaxed in r²SCAN+rVV10 by our DFT code.", "cubic_cell_side_angstrom": 10.631, "positions_angstrom": {"Hf": [[3.29, 2.15, 7.6], [9.47, 4.83, 0.23], [3.87, 10.04, 0.15], [0.34, 6.87, 7.03], [10.1, 9.86, 8.06], [8.97, 2.24, 2.98], [8.7, 7.73, 1.39], [6.03, 5.44, 0.26], [0.54, 0.34, 1.03], [4.09, 7.45, 3.38], [4.84, 7.25, 8.45], [2.97, 10.5, 3.47], [0.32, 1.67, 5.77], [2.79, 9.33, 6.55], [10.43, 9.54, 4.32], [7.95, 2.78, 8.66], [8.01, 7.2, 8.51], [0.41, 6.22, 3.79]], "O": [[6.54, 0.12, 5.9], [10.38, 0.95, 3.82], [9.35, 8.15, 7.25], [7.46, 9.3, 1.24], [3.76, 9.1, 2.02], [10.11, 7.95, 2.99], [2.5, 4.38, 0.88], [8.42, 9.64, 4.22], [10.21, 8.99, 0.7], [7.44, 4.51, 9.72], [3.23, 8.83, 4.6], [6.44, 7.16, 9.99], [1.9, 9.74, 0.22], [1.99, 1.31, 2.31], [9.25, 0.89, 1.44], [4.4, 5.56, 9.59], [1.15, 2.18, 0.28], [9.97, 10.61, 6.24], [2.1, 7.11, 0.02], [10.62, 6.25, 1.44], [7.17, 1.14, 3.12], [5.43, 2.57, 8.34], [5.19, 3.46, 4.68], [1.72, 0.02, 5.17], [7.74, 0.77, 8.18], [0.39, 4.58, 9.59], [5.81, 0.0, 9.72], [9.2, 5.73, 7.52], [2.3, 3.37, 8.78], [6.33, 6.07, 7.58], [7.5, 3.46, 6.81], [5.26, 3.53, 0.84], [7.3, 3.6, 2.86], [1.19, 8.87, 7.69], [2.1, 7.06, 2.81], [3.49, 3.11, 3.01], [10.28, 3.52, 1.94], [9.94, 2.77, 7.5], [4.04, 8.72, 9.43], [8.53, 9.17, 9.28], [4.79, 0.66, 3.86], [7.04, 5.39, 5.17], [4.86, 1.02, 1.27], [7.16, 1.93, 10.46], [10.28, 0.58, 9.62], [5.46, 6.01, 2.34], [3.72, 5.84, 4.63], [3.86, 4.01, 6.72], [0.34, 5.34, 5.69], [1.17, 9.65, 2.67], [0.65, 7.82, 5.22], [9.41, 2.92, 10.02], [9.18, 5.38, 3.86], [7.69, 7.38, 3.11], [6.4, 8.67, 7.78], [9.14, 6.72, 10.09], [1.39, 1.25, 7.74], [3.93, 7.81, 6.82], [3.57, 1.23, 9.65], [5.69, 8.58, 3.95], [4.16, 0.18, 7.19], [1.55, 4.41, 3.61], [1.96, 6.26, 7.95], [2.2, 2.59, 5.66], [9.51, 2.88, 4.89], [7.88, 5.65, 1.35]], "Ta": [[7.22, 5.65, 3.27], [5.24, 2.03, 10.28], [0.51, 2.54, 9.1], [3.26, 4.02, 4.73], [6.09, 10.47, 7.75], [6.65, 10.16, 4.14], [1.69, 3.24, 2.0], [1.17, 7.97, 1.34]], "Zr": [[8.05, 10.63, 10.58], [5.51, 2.43, 2.85], [2.31, 5.37, 9.65], [9.0, 4.6, 5.82], [5.83, 4.46, 6.55]]}}, "density": {"method": "The volume that VASP's r²SCAN+rVV10 gave after the learned potential's quench.", "known_error": "It was 4% from the measured density (root mean square) in 45 oxide glasses and dense films.", "g_per_cm3": 8.53}, "thermal_conductivity": {"method": "Calculated by the harmonic theory of Allen and Feldman, in r²SCAN+rVV10 without spin, by our plane-wave PAW DFT code. That relaxed the cell's atoms again at its volume, to 0.003 eV/Å, and found its force constants by perturbation theory, at 500 eV and Γ. They were interpolated to 4×4×4 wavevectors, with the long-ranged forces of the Born charges. A mode's diffusivity sums its couplings to the others by the heat flux, and we gave that sum's delta function a Gaussian's standard deviation of 1.2 meV, which is four spacings of the lower half of the modes. The modes have Bose–Einstein statistics, and the structure is frozen at every temperature. Anharmonicity, the long free paths of sound waves, any electrons' heat and a film's interfaces are left out.", "known_error": "It usually reads low, and it failed its check on films. For about 55 bulk oxide glasses at room temperature, it gave a median 0.8 of the measured value, and 0.65 to 1.1 for eight in ten. About a quarter of those were measured as diffusivities, which we multiplied by our own heat capacities. For 19 oxide and nitride films the median was 0.8 too, but that range was 0.5 to 1.6, and it predicted the changes between one laboratory's films no better than assuming none. In–Zn and In–Ga–Zn oxides read 0.45 to 0.75, and no oxide of Hf or Zr could be checked. Other temperatures are nearly unchecked, and the cold values can be much lower still, as Si₃N₄'s was at 100 K.", "at_300_k_w_per_m_k": 0.816, "along_x_y_and_z_at_300_k_w_per_m_k": [0.846, 0.813, 0.788], "by_temperature_w_per_m_k": {"100 K": 0.393, "150 K": 0.546, "200 K": 0.665, "250 K": 0.752, "300 K": 0.816, "400 K": 0.896, "500 K": 0.942, "600 K": 0.969}}, "dielectric_response": {"method": "Perturbation theory in r²SCAN+rVV10 by our DFT code, on a shifted 2×2×2 mesh, with the ions' part from the harmonic modes at Γ. One soft mode can dominate that part in a cell.", "known_error": "These weren't themselves checked against measurements. In 356 oxide cells both constants were a median 2% above those of a method in VASP, whose static constant erred by about 25% against measured oxides. That one was 1.6 to 1.8 times too high for five of nine films with much La or Zr, and only 0.4 to 0.6 of the four highest measured constants, those of Nb₂O₅, SrTa₂O₆, LaLuO₃ and a bismuth borate.", "electronic_dielectric_constant": 4.52, "static_dielectric_constant": 20.6, "mean_born_charges_e": {"Hf": 5.12, "O": -2.51, "Ta": 5.84, "Zr": 5.32}}, "run_times": ["r²SCAN+rVV10 relaxation, perturbation theory with a field and Allen–Feldman sums in our DFT code (97 atoms): 631 s on 16 vCPUs (AMD EPYC)."]}